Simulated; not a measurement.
{"formula": "Hf2RhIrAs2", "space_group": "Pm", "property": "Mössbauer parameters", "of": {"nucleus": "193Ir"}, "method": {"name": "r²SCAN", "program": "dft", "known_error": "These runs use's own PAW data, which differ from the ground state's."}, "notes": ["Spin–orbit coupling is left out, which can move the gradients at and beside Hf and Ir. In our tests it moved some heavy elements' by next to nothing, and Bi's in Bi₂Se₃ by over half.", "The remaining notes are on the crystal's structure and ground state.", "The ground state's band edges weren't searched for again with spin–orbit coupling, so its gap with that may be too wide. The ground state's two gaps alone don't show whether spin–orbit coupling has inverted the bands."], "caution": "The crystal's structure or ground state is in some doubt; see the notes after the results.", "structure": {"cell": {"a": 7.436, "b": 4.293, "c": 14.236, "beta": 100.03}, "sites": [["Hf", "1a", 0, 0, 0], ["Hf", "1a", 0.2478, 0, 0.7499], ["Hf", "1a", 0.4981, 0, 0.5008], ["Hf", "1a", 0.7495, 0, 0.2484], ["Hf", "1b", 0.0023, 0.5, 0.5011], ["Hf", "1b", 0.2491, 0.5, 0.2484], ["Hf", "1b", 0.5, 0.5, 0.0011], ["Hf", "1b", 0.7522, 0.5, 0.7512], ["Rh", "1a", 0.1869, 0, 0.5631], ["Rh", "1a", 0.6876, 0, 0.0611], ["Rh", "1a", 0.9374, 0, 0.8135], ["Rh", "1b", 0.1862, 0.5, 0.0614], ["Ir", "1a", 0.4377, 0, 0.3128], ["Ir", "1b", 0.438, 0.5, 0.8132], ["Ir", "1b", 0.6882, 0.5, 0.5628], ["Ir", "1b", 0.9372, 0.5, 0.3131], ["As", "1a", 0.125, 0, 0.3754], ["As", "1a", 0.3744, 0, 0.124], ["As", "1a", 0.6254, 0, 0.8753], ["As", "1a", 0.8756, 0, 0.6258], ["As", "1b", 0.1244, 0.5, 0.8752], ["As", "1b", 0.3746, 0.5, 0.6255], ["As", "1b", 0.6249, 0.5, 0.3752], ["As", "1b", 0.8745, 0.5, 0.1241]], "relaxed_in": "r²SCAN", "starting_structure": "a calculated one from the Open Quantum Materials Database"}, "values": {"sites": {"Ir1": {"isomer_shift_mm_per_s": 0.43, "quadrupole_splitting_mm_per_s": 0.14, "Vzz_1e21_V_per_m2": 0.93, "asymmetry": 0.27, "Vzz_axis": "along its bonds to As and Hf"}, "Ir2": {"isomer_shift_mm_per_s": 0.41, "quadrupole_splitting_mm_per_s": 0.06, "Vzz_1e21_V_per_m2": 0.42, "asymmetry": 0.26, "Vzz_axis": "at 34° to its shortest bond (to As)"}, "Ir3": {"isomer_shift_mm_per_s": 0.4, "quadrupole_splitting_mm_per_s": 0.08, "Vzz_1e21_V_per_m2": 0.53, "asymmetry": 0.11, "Vzz_axis": "at 27° to its shortest bond (to Hf)"}, "Ir4": {"isomer_shift_mm_per_s": 0.42, "quadrupole_splitting_mm_per_s": 0.16, "Vzz_1e21_V_per_m2": 1.02, "asymmetry": 0.17, "Vzz_axis": "along its bonds to As and Hf"}}, "mean_isomer_shift_mm_per_s": 0.41}, "ground_state": {"method": "r²SCAN", "program": "dft", "energy_above_hull_meV_per_atom": 0, "magnetic_order": "none"}, "notes_on_the_results": {"notes": ["The parameters are for atoms at rest. Velocities are for the γ ray of 73 keV. The splitting has the sign of eQVzz, for the ground level's tabulated quadrupole moment Q of +751 mb (Stone, IAEA, INDC(NDS)-0833, 2021). A site's number counts its element's sites in the structure's order.", "By Löwdin's projections in the DFT code, Ir1's d orbitals hold 8.09 electrons, and dxy + dx²−y² − (dxz + dyz)/2 − dz² is 0.00, with z along the axis of Vzz; Ir3's d orbitals hold 8.09 electrons, and dxy + dx²−y² − (dxz + dyz)/2 − dz² is 0.00, with z along the axis of Vzz; Ir4's d orbitals hold 8.09 electrons, and dxy + dx²−y² − (dxz + dyz)/2 − dz² is 0.00, with z along the axis of Vzz. These counts move charge from anions to cations, so they compare only between sites with like neighbours, and to about 0.03 electron. A positive imbalance makes Vzz more positive, but uneven p orbitals, which aren't counted, often outweigh it.", "The isomer shift is against Ir metal, from the density at the nucleus by a straight line that is fitted to the measured shifts of 7 sites. So few sites make the known error itself unsure, and five of them are complex ions, which we calculated in salts of our own choice.", "The remaining notes are on the crystal's structure and ground state.", "In r²SCAN, a gap as narrow as this crystal's is often half the real one, or less."]}, "run_times": {"this_property": ["r²SCAN single point with electric field gradients (24 atoms, 100 k-points): 6.5 min on 4 vCPUs (Intel Xeon).", "r²SCAN single point (24 atoms, 100 k-points): 2.3 min on 16 vCPUs (Intel Xeon).", "Together these used 62 vCPU-minutes."]}}